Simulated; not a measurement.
{"formula": "Ti3O5(OH)2", "space_group": "C2/m", "property": "an insulator's quasiparticle gap, with spin–orbit coupling", "method": {"name": "G₀W₀ with spin–orbit coupling, starting from the crystal as relaxed in r²SCAN+rVV10", "program": "dft", "run_in": "G₀W₀ from r²SCAN", "as_run": ["G₀W₀ from r²SCAN, by the DFT code, on the structure that r²SCAN+rVV10 relaxed in the DFT code, with the screening's full dependence on frequency and without phonons."], "in_general": "One step of many-body perturbation theory corrects the band edges, usually r²SCAN's. With elements beyond Ni, each then moves as spin–orbit coupling moves it in r²SCAN. Excitons and phonons are left out. On 23 heavy-atom crystals it missed measured gaps by 0.2 eV on average and 0.9 at worst, mostly too wide. Beyond those, CsF's was 0.8 too narrow. Those tests extrapolated the basis, where this calculation takes the DFT code's correction for it, and their errors needn't hold where compact d or f levels form a band edge. The DFT code calculates the quasiparticle levels, and r²SCAN's with and without the coupling. Our own scripts extrapolate the first in k-points, apply the DFT code's correction for the incomplete basis, interpolate them onto the crystal's denser bands, and add the coupling's effect.", "caveats": ["No parameter was fitted to measurement, but r²SCAN is G₀W₀'s usual start here because it came nearest to measured gaps in tests, which may have included this crystal."]}, "caution": "Some of these results are doubtful; see the notes after them.", "structure": {"cell": {"a": 15.793, "b": 3.724, "c": 9.412, "beta": 98.29}, "sites": [["Ti", "4i", 0.1229, 0, 0.349], ["Ti", "4i", 0.1736, 0, 0.0172], ["Ti", "4i", 0.2286, 0, 0.7162], ["O", "4i", 0.0131, 0, 0.3581], ["O", "4i", 0.0779, 0, 0.1165], ["O", "4i", 0.133, 0, 0.8322], ["O", "4i", 0.1695, 0, 0.545], ["O", "4i", 0.2393, 0, 0.244], ["O", "4i", 0.2936, 0, 0.9545], ["O", "4i", 0.3467, 0, 0.6699], ["H", "4i", 0.0163, 0, 0.104], ["H", "4i", 0.044, 0, 0.6983]], "relaxed_in": "r²SCAN+rVV10", "starting_structure": "a calculated one from the Materials Project"}, "values": {"band_gap_by_G₀W₀_in_eV": 5.03, "least_direct_gap_by_G₀W₀_in_eV": 5.06, "excess_of_the_least_direct_gap_over_the_band_gap_by_G₀W₀_in_eV": 0.04}, "notes_on_the_results": {"notes": ["G₀W₀ from r²SCAN, by the DFT code, on the structure that r²SCAN+rVV10 relaxed in the DFT code, with the screening's full dependence on frequency and without phonons.", "Band gap by G₀W₀: 5.03 eV, indirect, from a point near k = (0.1, 0.17, 0.4) to the zone-boundary point k = (1, 0, −0.5). The least direct gap is 5.06 eV, at the zone-boundary point k = (0, 0, 0.5). Other k-points, in another valley or along a flat band, lie so near an edge in energy that whether the gap is direct is too close to tell. Taken at face value, the valence band is 0.03 eV lower at the zone-boundary point k = (0, 0, 0.5) than at a point near k = (0.1, 0.17, 0.4), and the conduction band is about as high at the zone-boundary point k = (1, 0, 0) as at the zone-boundary point k = (1, 0, −0.5). In r²SCAN+rVV10 the conduction-band bottom is at the zone-boundary point k = (1, 0, 0), where G₀W₀'s band is too near its own bottom to tell which is lower. Here k is in the reciprocal axes of the conventional cell. No atom is heavy enough for spin–orbit coupling to matter, so it wasn't calculated.", "In r²SCAN without rVV10, G₀W₀'s two edge states lie 3.57 eV apart. With bare exact exchange in place of r²SCAN's exchange and correlation they would lie 16.2 eV apart, so screening takes back 11.2 eV. The quasiparticles' weights Z are 0.73 at the top and 0.74 at the bottom.", "Convergence: 24 k-points, with the screening and the empty bands cut off at 100 eV, give an unconverged 5.19 eV between the final edge states. Extrapolating the mesh, from 10 and 24 points, changes that by 0.00 eV. The DFT code's own correction for the incomplete basis, taken from two further runs on that finer mesh, one without it and one with it and with the program's own choice of bands and screening cutoff, changes those states' separation by −0.16 eV. An edge lies between the mesh's points, where the correction is interpolated. The numerical error is about ±0.25 eV, mostly from the basis. That error's share from the basis isn't measured for this crystal, but is taken as 40% of the correction, and at least 0.25 eV.", "The compact d levels of Ti converge very slowly with the basis in GW, so where they form a band edge, the gap rests on the DFT code's correction for that basis, and may be off by a few tenths of an eV. But its accuracy isn't established for Ti, where the error may be larger."], "on_the_method": {"caveats": ["The compact d levels of Ti converge very slowly with the basis in GW, so where they form a band edge, the gap rests on the DFT code's correction for that basis, and may be off by a few tenths of an eV. But its accuracy isn't established for Ti, where the error may be larger.", "An edge lies between the mesh's points, where the correction is interpolated. The numerical error is about ±0.25 eV, mostly from the basis. That error's share from the basis isn't measured for this crystal, but is taken as 40% of the correction, and at least 0.25 eV."], "uncertainty_of_the_calculation": {"band gap": "0.25 eV"}}}, "run_times": {"this_calculation": ["G₀W₀@r²SCAN quasiparticle energies with their ground state (24 atoms, 10 k-points, 702 bands, 100 eV screening cutoff): 47 s on 4 vCPUs (AMD EPYC).", "G₀W₀@r²SCAN quasiparticle energies with their ground state (24 atoms, 24 k-points, 702 bands, 100 eV screening cutoff): 34 s on 16 vCPUs (AMD EPYC).", "G₀W₀@r²SCAN quasiparticle energies without the basis correction, with their ground state (24 atoms, 24 k-points, 702 bands, 100 eV screening cutoff): 3.5 min on 16 vCPUs (Intel Xeon).", "G₀W₀@r²SCAN quasiparticle energies with the basis correction, with their ground state (24 atoms, 24 k-points, 491 bands, 100 eV screening cutoff): 33 s on 16 vCPUs (Intel Xeon).", "r²SCAN+rVV10 single point with band energies (24 atoms, 36 k-points, bands at 10 k-points): 5 s on 16 vCPUs (AMD EPYC).", "Together these used 79 vCPU-minutes."]}}